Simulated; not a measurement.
{"formula": "CaYCuTeSe2", "space_group": "Cmcm", "property": "point defect", "of": {"defect": "N on Se's site"}, "method": {"name": "r²SCAN+rVV10 supercell at one k-point, searched from several starting structures in PBEsol, corrected for its size, and set against HSE06's band edges", "program": "VASP 6.6.1, with our DFT code for the band edges and the permittivity, and pydefect 0.10.1 for the correction", "known_error": "Twenty-four acceptors' levels were 0.26 eV from measured ones on average, and mostly too deep; formation energies were 0.5 eV off for Schottky and Frenkel pairs, nearly all in halides, and a like calculation of neutral oxygen vacancies was 0.8 eV off."}, "notes": ["Charges from +1 to −1 were calculated, in a supercell of 60 atoms whose images lie 11.1 Å apart. There, at one mean-value k-point, away from Γ, VASP relaxed nine defect structures with PBEsol, and then, with r²SCAN+rVV10, the best at each charge that the defect held. A relaxation stops, often at its first step in the second functional, once it is predicted to gain under 4 meV more in the first or 8 meV in the second, and that gain is counted. One that runs out of steps may have up to 50 meV left. The size correction (after Kumagai and Oba) uses a static permittivity of 13.1 to 17.3 by axis.", "N₂ is taken as no richer than at 1000 K and 1 bar, and all else is at 0 K.", "Only the nearest neighbours are listed, so longer bonds may be left out.", "The remaining notes are on the crystal's structure and ground state.", "r²SCAN+rVV10 puts Cu's and Ag's filled d levels too high, so such a compound's gap is typically 0.6 to 1.1 eV too narrow, and can close."], "caution": "Some of these results are doubtful; see the notes after them.", "structure": {"cell": {"a": 4.034, "b": 13.549, "c": 11.07}, "sites": [["Ca", "4c", 0, 0.2187, 0.25], ["Y", "4a", 0, 0, 0], ["Cu", "4c", 0, 0.5242, 0.25], ["Te", "4c", 0, 0.9013, 0.25], ["Se", "8f", 0, 0.3648, 0.5766]], "relaxed_in": "r²SCAN+rVV10", "starting_structure": "a calculated one from the Open Quantum Materials Database"}, "values": {"host_band_gap_eV": 1.47, "stable_charges": [0, -1], "transition_levels": [{"charges": "0/-1", "above_valence_band_eV": 0.03, "below_conduction_band_eV": 1.44, "kind": "shallow acceptor"}], "formation_energy_with_fermi_level_at_valence_band_top_eV": {"0": 2.9, "-1": 2.93}, "formation_energy_with_fermi_level_in_mid_gap_eV": 2.2, "growth_for_these_energies": {"favours_the_defect": "most", "chemical_potentials_from_elements_at_0_K_eV": {"N": -1.03, "Se": -1.03}, "in_equilibrium_with": ["the phases into which the crystal would decompose, in its place", "elemental Cu", "N₂ gas at 1000 K and 1 bar", "solid CaTe from the Materials Project", "solid Cu₇Te₄ from OQMD", "solid CaY₂Se₄ (structure by analogy)", "solid Y₂Se₃ from the Materials Project"]}}, "ground_state": {"method": "r²SCAN+rVV10", "program": "our DFT code", "energy_above_hull_meV_per_atom": 41, "magnetic_order": "none"}, "notes_on_the_results": {"notes": ["Aligned by the mean electrostatic potential, HSE06's valence-band top lies 0.36 eV below r²SCAN+rVV10's, and its conduction-band bottom 0.11 eV above r²SCAN+rVV10's, whose gap is 1.00 eV with the supercell's settings. These values leave out spin–orbit coupling, which narrows the ground state's gap by 0.07 eV. Unless it is said below, a deep level stays put while those edges move, so its depth changes by that edge's shift.", "The level (0/−1) is shallow: no deeper state of its hole was found by a search that began in PBEsol, and a hydrogen-like model with a calculated band mass of 0.56 free-electron masses binds it by roughly 0.032 eV.", "At a charge of −1, it has 1 Cu at 2.00 Å, 2 Y at 2.23 Å and 2 Ca at 2.74 to 2.89 Å, where Se had 1 Cu at 2.44 Å, 2 Y at 2.85 Å and 2 Ca at 3.01 Å, and lies 0.6 Å off the site.", "These energies put the crystal 41 meV per atom above its competing phases of other formulas, so it is taken as level with them, which narrows the chemical potentials' range or fixes them.", "With the Fermi level at the valence-band top, the formation energy is 4.42 eV at a charge of +1. By these runs that charge is never stable, and in a larger cell the defect may not keep it."]}, "run_times": {"this_property": ["Our DFT code, r²SCAN single point, 2 runs (12 atoms): 12 s (40 k-points) and 36 s (144 k-points) on 4 vCPUs (AMD EPYC).", "Our DFT code, r²SCAN single point with band energies, 2 runs (12 atoms, 40 k-points): 16 s (bands at 4 k-points) and 27 s (bands at 52 k-points) on 4 vCPUs (AMD EPYC).", "Our DFT code, HSE06 single point with band energies (12 atoms, 81 k-points, bands at 1 k-point): 2.6 min on 16 vCPUs (AMD EPYC).", "Our DFT code, r²SCAN single point with band energies (12 atoms, 96 k-points, bands at 4 k-points): 21 s on 4 vCPUs (Intel Xeon).", "Our DFT code, r²SCAN DFPT Γ-point phonons, permittivity and Born charges with their ground state (12 atoms, 96 k-points, further k-points of its own for the field's response): 2.7 min on 16 vCPUs (Intel Xeon).", "pydefect, finite-size charge corrections, 9 runs: 2 s each on 4 vCPUs (AMD EPYC), summing to 18 s.", "Its runs, timed or not, include those on the perfect crystal, and any on an element, but not those behind its hull of competing phases."]}}